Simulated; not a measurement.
{"material": "amorphous SiO₂/largely crystalline HfO₂ with an oxide layer of Al", "family": "dipole layers between amorphous silica and largely crystalline hafnia", "design": {"dopant": "Al", "codopant": null, "share": 50}, "added_cations_1e14_per_cm2": {"Al": 7.26}, "method": "Learned potentials made this structure. NEP89 quenched the two films, and PET-MAD relaxed them, and then, with every mass set to 25 u, melted the middle of the stack at 5000 K, held it at 3200 K for 4.5 ps, cooled it to 1400 K in 9 ps and then to 100 K, and relaxed it. r²SCAN at 500 eV (PAW, Γ point, dipole correction) then relaxed it for up to 12 steps, towards 0.12 eV/Å. Atoms tagged 0 stayed where the potentials put them, and those tagged 2 moved as one body. The undoped stacks' and crystalline oxides' values were calculated beforehand in the DFT code, with the same PAW files. A threshold shift is the vacuum step of a blank, which is the same stack with a layer of HfO₂, less this stack's.", "check_against_measurements": "This method missed its check: for six elements, differences between mean shifts were 0.32 V off, where 0.25 was allowed and predicting no change gives 0.44. That supports a large change's direction, and not its size. The other quantities are unchecked. Measured with Al alone, in other stacks: +40 mV for each 10¹⁴/cm² (Suarez-Segovia et al., IEEE Electron Device Letters), and +0.12 V for 0.56 nm of its oxide (Zheng et al., IEEE Transactions on Electron Devices, 2022).", "limits": "There is no silicon channel, gate metal or fixed charge, and the layer was put at the interface by hand. The potentials have no explicit long-range electrostatics. PET-MAD's energies favour large dipoles more than r²SCAN's do, so it probably exaggerates differences between layers. The slab's free faces can set its gap. The melt's height is fixed by an assumed volume for each oxide, which the added thickness mostly repeats.", "note": "This is one small glass. Its step scatters from glass to glass by 0.6 to 1.2 V, depending on the layer, so only the mean of many is a prediction. A state's shares are as the DFT code divides it among the atoms, and another division would give other shares.", "zero_of_the_shifts": "The blank only adds HfO₂ to HfO₂, which should shift nothing, yet its vacuum step lies 0.26 ± 0.05 V from that of the stack with no layer, for an unknown cause. So the zero of these shifts is unsure by about that much, and those from the blank were mostly more negative than the measured ones.", "threshold_shift_of_all_cells_V": {"mean": 0.183, "standard_error": 0.08, "cells": 128, "mean_from_the_stack_with_no_layer": 0.448}, "r2SCAN": {"vacuum_step_hafnia_less_silica_eV": -2.192, "slab_gap_eV": 3.961, "highest_filled_state_shares": {"O": 0.94, "Si": 0.02, "Hf": 0.03, "Al": 0.02}, "lowest_empty_state_shares": {"O": 0.4, "Si": 0.0, "Hf": 0.6, "Al": 0.0}, "threshold_shift_V": 0.337, "largest_force_left_eV_per_angstrom": 0.461, "dopants": {"Al": {"effective_coordination_number": 4.04, "oxygen_bond_angstrom": 1.786, "share_of_its_oxygens_on_Si": 0.48, "share_of_its_oxygens_on_Hf": 0.59}}, "Si_O_Si_bridges": 40, "oxygens_on_one_Si": 16, "O_O_bonds": 0}, "structure_from_the_learned_potentials": {"cell_angstrom": [10.5, 10.5, 28.0], "elements": "O O O O O O O O O O Si O O Si O Si O Si Si Si O O Si O Si Si O O O O O O O O O Si Si Si Si O O O O Si Si Si Si O O O O O O Si O Si Si Si O Si Si O O O Si O O O O O O O Hf O O Hf O O O Hf Hf O Hf O Hf Hf Hf Hf O Hf O O Hf O O O Hf Hf Hf O O O O O O O O O O O O Hf Hf O Hf Hf O O O Hf O O Hf O O O O O Hf O O O O O O Hf O O Hf O O O O Hf O O Al Al O O O O O O Al Al O Al O O Al Al O Al", "tags": "00000010100110011001011100111000000101111111001101010010101110101011111111121122221111221121212211222221111222121122121111112121212212212211222211111111111111111111", "positions_angstrom": [[5.554, 1.892, 6.014], [6.562, 4.452, 5.506], [10.26, 9.547, 7.452], [0.335, 1.472, 8.57], [4.855, 10.169, 7.379], [3.696, 0.195, 5.038], [10.037, 4.37, 10.9], [0.95, 10.071, 5.125], [1.064, 8.882, 12.535], [6.982, 8.707, 7.48], [5.445, 3.518, 6.309], [4.577, 9.03, 15.162], [4.392, 0.718, 11.351], [2.313, 3.588, 5.942], [0.058, 5.784, 7.717], [3.52, 7.244, 9.36], [0.586, 2.94, 14.328], [0.138, 5.9, 6.103], [1.889, 1.726, 8.174], [5.601, 8.468, 14.02], [4.656, 7.613, 8.284], [2.188, 7.009, 8.42], [2.702, 5.63, 15.94], [8.008, 3.648, 9.314], [2.177, 0.62, 5.498], [10.296, 10.442, 8.78], [5.286, 5.256, 12.261], [1.984, 1.652, 11.989], [8.971, 2.009, 11.245], [8.821, 9.131, 5.421], [3.919, 3.954, 5.851], [5.776, 3.847, 7.898], [0.394, 7.495, 5.753], [2.238, 0.575, 7.107], [6.264, 9.827, 5.238], [5.544, 10.095, 11.274], [7.304, 8.705, 5.866], [3.212, 1.749, 10.971], [1.071, 5.986, 8.939], [10.238, 5.88, 13.048], [8.816, 0.065, 9.492], [6.546, 5.661, 9.972], [3.082, 8.286, 10.496], [2.922, 4.672, 10.651], [7.601, 5.665, 5.949], [6.919, 4.729, 8.702], [8.504, 0.468, 11.039], [5.304, 9.052, 12.534], [7.612, 5.646, 7.571], [3.872, 5.837, 10.085], [9.173, 5.46, 5.502], [9.274, 10.004, 12.082], [2.057, 3.175, 7.49], [10.387, 9.056, 5.909], [0.73, 9.661, 9.803], [5.102, 0.3, 5.895], [6.72, 5.541, 11.61], [5.566, 8.991, 8.244], [1.739, 4.622, 9.489], [10.322, 9.584, 13.255], [8.651, 3.523, 10.806], [7.103, 7.134, 5.412], [7.549, 6.807, 12.227], [1.957, 2.213, 5.076], [0.42, 5.488, 11.645], [1.336, 4.87, 5.592], [5.676, 9.401, 9.809], [7.639, 4.2, 11.867], [1.968, 5.068, 11.937], [0.556, 6.727, 10.449], [2.828, 1.469, 9.432], [6.952, 0.365, 11.45], [4.824, 3.108, 17.651], [6.838, 4.421, 17.37], [6.198, 6.839, 17.002], [1.332, 7.264, 21.429], [4.796, 7.107, 19.144], [8.273, 6.688, 19.29], [8.332, 5.898, 22.905], [10.082, 4.599, 22.534], [4.834, 2.015, 21.432], [4.834, 5.895, 22.902], [10.125, 4.805, 14.754], [8.388, 1.836, 19.144], [10.152, 5.866, 18.8], [8.35, 9.524, 16.006], [6.58, 9.848, 22.531], [6.585, 4.602, 22.532], [9.314, 4.25, 18.174], [6.661, 0.359, 18.834], [6.58, 8.375, 21.14], [3.232, 5.718, 14.464], [1.331, 2.013, 21.434], [1.464, 7.007, 19.276], [1.331, 8.704, 22.954], [8.33, 0.646, 22.909], [4.916, 8.475, 17.393], [10.054, 0.351, 18.792], [10.08, 9.849, 22.532], [3.083, 3.125, 21.148], [10.082, 3.125, 21.146], [8.329, 8.705, 22.952], [4.835, 3.455, 22.959], [8.307, 6.022, 14.993], [1.33, 9.774, 18.864], [1.622, 8.77, 15.419], [1.44, 4.46, 18.666], [4.828, 0.646, 22.904], [10.082, 8.375, 21.142], [3.082, 8.376, 21.142], [2.93, 6.938, 17.025], [8.331, 7.263, 21.427], [3.058, 5.692, 18.824], [5.654, 4.412, 15.105], [4.831, 7.264, 21.428], [3.083, 4.599, 22.534], [4.79, 1.8, 19.302], [1.333, 5.894, 22.903], [8.464, 0.923, 15.786], [6.486, 5.865, 18.813], [8.355, 9.843, 19.056], [10.226, 7.048, 17.25], [1.17, 8.388, 17.273], [1.128, 5.243, 15.9], [8.333, 3.456, 22.959], [10.05, 9.688, 17.046], [10.079, 5.846, 20.947], [4.832, 4.514, 19.082], [8.332, 2.013, 21.434], [4.898, 9.764, 18.977], [1.331, 3.453, 22.962], [3.074, 0.597, 20.948], [3.244, 9.734, 17.15], [3.082, 5.848, 20.948], [10.078, 0.597, 20.949], [3.087, 0.458, 18.83], [4.831, 8.703, 22.955], [6.579, 0.597, 20.948], [8.245, 2.861, 17.318], [6.407, 1.843, 17.365], [1.329, 0.645, 22.906], [6.584, 5.847, 20.944], [6.585, 3.126, 21.145], [3.08, 9.85, 22.532], [3.711, 3.312, 10.928], [1.263, 1.741, 19.359], [1.414, 8.553, 10.876], [9.962, 1.814, 15.272], [8.911, 3.365, 15.453], [5.688, 6.879, 14.3], [7.168, 8.779, 14.403], [2.808, 0.902, 14.657], [0.134, 0.5, 14.078], [2.976, 2.109, 17.54], [2.97, 9.857, 15.336], [6.727, 5.584, 15.795], [9.51, 8.559, 14.266], [8.222, 7.34, 13.74], [6.628, 9.528, 17.095], [3.474, 4.589, 16.944], [4.837, 5.372, 13.907], [1.605, 1.591, 13.659], [10.49, 1.969, 17.096], [1.35, 2.831, 17.969]]}, "structure_after_r2SCAN": {"cell_angstrom": [10.5, 10.5, 28.0], "elements": "O O O O O O O O O O Si O O Si O Si O Si Si Si O O Si O Si Si O O O O O O O O O Si Si Si Si O O O O Si Si Si Si O O O O O O Si O Si Si Si O Si Si O O O Si O O O O O O O Hf O O Hf O O O Hf Hf O Hf O Hf Hf Hf Hf O Hf O O Hf O O O Hf Hf Hf O O O O O O O O O O O O Hf Hf O Hf Hf O O O Hf O O Hf O O O O O Hf O O O O O O Hf O O Hf O O O O Hf O O Al Al O O O O O O Al Al O Al O O Al Al O Al", "tags": "00000010100110011001011100111000000101111111001101010010101110101011111111121122221111221121212211222221111222121122121111112121212212212211222211111111111111111111", "positions_angstrom": [[5.554, 1.892, 6.014], [6.562, 4.452, 5.506], [10.26, 9.547, 7.452], [0.335, 1.472, 8.57], [4.855, 10.169, 7.379], [3.696, 0.195, 5.038], [10.065, 4.399, 10.872], [0.95, 10.071, 5.125], [1.075, 8.975, 12.461], [6.982, 8.707, 7.48], [5.445, 3.518, 6.309], [4.581, 9.181, 14.946], [4.365, 0.748, 11.358], [2.313, 3.588, 5.942], [0.058, 5.784, 7.717], [3.518, 7.262, 9.353], [0.611, 3.137, 14.318], [0.138, 5.9, 6.103], [1.889, 1.726, 8.174], [5.678, 8.553, 13.924], [4.656, 7.613, 8.284], [2.189, 7.036, 8.412], [2.512, 6.085, 15.617], [8.006, 3.654, 9.321], [2.177, 0.62, 5.498], [10.296, 10.442, 8.78], [5.342, 5.244, 12.247], [1.935, 1.802, 11.86], [9.005, 2.054, 11.246], [8.821, 9.131, 5.421], [3.919, 3.954, 5.851], [5.776, 3.847, 7.898], [0.394, 7.495, 5.753], [2.238, 0.575, 7.107], [6.264, 9.827, 5.238], [5.561, 10.178, 11.215], [7.304, 8.705, 5.866], [3.223, 1.801, 10.922], [1.077, 6.005, 8.924], [10.214, 5.962, 13.015], [8.811, 0.096, 9.47], [6.552, 5.679, 9.958], [3.104, 8.315, 10.484], [2.921, 4.686, 10.611], [7.601, 5.665, 5.949], [6.919, 4.729, 8.702], [8.502, 0.529, 11.003], [5.404, 9.096, 12.438], [7.612, 5.646, 7.571], [3.871, 5.869, 10.097], [9.173, 5.46, 5.502], [9.229, 10.035, 12.046], [2.057, 3.175, 7.49], [10.387, 9.056, 5.909], [0.739, 9.668, 9.786], [5.102, 0.3, 5.895], [6.763, 5.598, 11.585], [5.566, 8.991, 8.244], [1.756, 4.64, 9.45], [10.348, 9.693, 13.181], [8.676, 3.562, 10.798], [7.103, 7.134, 5.412], [7.547, 6.911, 12.161], [1.957, 2.213, 5.076], [0.424, 5.516, 11.64], [1.336, 4.87, 5.592], [5.691, 9.442, 9.786], [7.7, 4.278, 11.868], [1.964, 5.05, 11.905], [0.576, 6.743, 10.435], [2.873, 1.472, 9.394], [6.937, 0.499, 11.376], [4.728, 3.504, 17.024], [6.868, 4.726, 17.106], [6.137, 7.148, 16.738], [1.267, 7.598, 21.012], [4.709, 7.414, 18.845], [8.206, 6.888, 18.889], [8.267, 6.233, 22.488], [10.017, 4.934, 22.117], [4.77, 2.349, 21.015], [4.77, 6.23, 22.484], [9.959, 4.961, 14.777], [8.311, 2.234, 18.771], [10.039, 6.28, 18.245], [8.442, 9.587, 16.134], [6.515, 10.182, 22.114], [6.52, 4.937, 22.115], [9.415, 4.846, 16.993], [6.537, 0.749, 18.358], [6.516, 8.71, 20.722], [3.08, 6.055, 14.158], [1.266, 2.348, 21.017], [1.329, 7.349, 18.785], [1.266, 9.038, 22.538], [8.265, 0.98, 22.492], [4.816, 8.764, 17.142], [10.136, 0.79, 18.351], [10.015, 10.184, 22.115], [3.018, 3.459, 20.731], [10.017, 3.46, 20.729], [8.264, 9.039, 22.534], [4.771, 3.79, 22.542], [8.203, 6.146, 14.812], [1.335, 10.128, 18.606], [1.705, 8.935, 15.082], [1.256, 4.792, 18.404], [4.764, 0.98, 22.487], [10.017, 8.709, 20.725], [3.017, 8.711, 20.725], [3.018, 7.275, 16.73], [8.267, 7.598, 21.01], [2.927, 5.977, 18.433], [5.33, 4.603, 15.164], [4.766, 7.598, 21.011], [3.018, 4.934, 22.117], [4.774, 2.15, 18.866], [1.268, 6.229, 22.486], [8.456, 0.962, 15.63], [6.363, 6.14, 18.468], [8.396, 10.227, 18.233], [9.86, 7.835, 17.015], [1.177, 8.796, 16.956], [0.916, 5.985, 15.717], [8.268, 3.791, 22.542], [10.386, 10.272, 16.58], [10.014, 6.181, 20.53], [4.682, 4.841, 18.531], [8.267, 2.347, 21.017], [4.808, 10.117, 18.693], [1.266, 3.787, 22.545], [3.01, 0.932, 20.531], [3.171, 10.043, 16.824], [3.017, 6.183, 20.531], [10.013, 0.931, 20.532], [3.081, 0.826, 18.445], [4.767, 9.038, 22.538], [6.514, 0.932, 20.531], [8.183, 3.158, 16.904], [6.325, 2.196, 16.888], [1.264, 0.979, 22.489], [6.519, 6.182, 20.528], [6.52, 3.46, 20.728], [3.016, 10.185, 22.116], [3.756, 3.349, 10.872], [1.279, 2.132, 18.954], [1.435, 8.567, 10.838], [9.863, 1.898, 15.01], [8.711, 3.358, 14.965], [5.633, 6.942, 14.208], [7.209, 8.801, 14.416], [2.892, 1.141, 14.41], [0.16, 0.683, 13.876], [2.936, 2.426, 17.106], [3.011, 10.057, 14.989], [6.581, 5.882, 15.534], [9.56, 8.688, 14.212], [8.306, 7.502, 13.62], [6.463, 9.83, 16.827], [3.053, 4.84, 16.564], [4.665, 5.517, 13.769], [1.591, 1.818, 13.535], [10.385, 2.384, 16.849], [1.361, 3.229, 17.552]]}, "run_times": ["melt and quench of 2 cells with the learned potential PET-MAD, 64 runs (164 atoms): 2,243 to 5,578 s each on 4 vCPUs (AMD EPYC, Intel Xeon).", "r²SCAN relaxation, 128 runs (164 atoms): 92 to 671 s each on 16 vCPUs (AMD EPYC, Intel Xeon).", "HSE06 single point, 4 runs (164 atoms): 344 to 856 s each on 16 vCPUs (AMD EPYC, Intel Xeon)."]}